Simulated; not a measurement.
{"formula": "Li2VO2F2", "space_group": "Cm", "property": "magnetic ground state among collinear orders", "method": {"name": "r²SCAN+U (U = 1 eV on V)", "program": "dft", "known_error": "On oxides and halides with a U in our tests, it told rightly whether a magnet has a net moment or is an antiferromagnet in 158 of 184, missed measured ordered moments by 0.3 μB on average, and gave an order to 10 of 11 that really have none. Its competing phases and elements may have used any of our builds. Put on one zero, their energies agreed within 0.13 meV per atom in nine of ten, but about one magnetic run in fifty ended in another state."}, "notes": ["The moments are spins alone, and a site's is that within a sphere whose radius is about 0.4 of its atom's shortest bond.", "A label such as V1 counts that element's sites, in the structure's order.", "In our tests on oxides, the gap in r²SCAN with a U missed measured ones by 0.5 eV on average, and was about as often too wide as too narrow.", "With a U, an order of the d orbitals can distort a crystal far more than it really does."], "caution": "Some of these results are doubtful; see the notes after them.", "values": {"magnetic_order": "ferromagnetic", "kind_of_order_is_decided_in_this_method": false, "net_moment_μB_per_formula_unit": 1.0, "magnetisation_T": 0.17, "site_moments_μB": {"V1": 1.48, "V2": 0.09}, "list_of_orders": [{"order": "spins opposed in none of the V1–V1 pairs at 5.74 Å, none at 5.76 Å and all at 5.83 Å", "energy_meV_per_magnetic_atom": -0.1}, {"order": "parallel spins", "energy_meV_per_magnetic_atom": 0}, {"order": "spins opposed in all of the V1–V1 pairs at 5.74 Å, half at 5.76 Å and all at 5.83 Å", "energy_meV_per_magnetic_atom": 0.4}, {"order": "spins opposed in all of the V1–V1 pairs at 5.74 Å, half at 5.76 Å and none at 5.83 Å", "energy_meV_per_magnetic_atom": 0.5}]}, "structure": {"cell": {"a": 9.983, "b": 5.735, "c": 5.831, "beta": 124.45}, "sites": [["Li", "2a", 0, 0, 0], ["Li", "2a", 0.3594, 0, 0.5981], ["Li", "4b", 0.1178, 0.2387, 0.5962], ["V", "2a", 0.3685, 0, 0.1143], ["V", "2a", 0.7399, 0, 0.2216], ["O", "2a", 0.6157, 0, 0.3401], ["O", "2a", 0.6261, 0, 0.8791], ["O", "4b", 0.364, 0.2477, 0.3365], ["F", "2a", 0.1267, 0, 0.8531], ["F", "2a", 0.1286, 0, 0.3827], ["F", "4b", 0.3636, 0.2296, 0.859]], "relaxed_in": "r²SCAN+U (U = 1 eV on V)", "starting_structure": "a calculated one from the Materials Project"}, "ground_state": {"method": "r²SCAN+U", "program": "dft", "energy_above_hull_meV_per_atom": 31}, "notes_on_the_results": {"notes": ["By their coarse meshes of k-points, the list's energies can be several meV off.", "The crystal's structure is within 0.1 Å of space group R3m.", "The crystal's relaxation began in space group R3m with 14 atoms in the primitive cell, and didn't keep that symmetry.", "Learned potentials relaxed some other structures of this formula and put them higher, and DFT didn't calculate them, so one may still be lower.", "The magnetic order is undecided, since the lowest states are too close to rank with confidence. One of them has opposed spins and no net moment, and the values are for another.", "No state is clearly lower than this one, of those found from eight collinear starts. The list's distances and energies, per magnetic atom, are from rougher runs with fewer k-points, on the structure relaxed from parallel spins. With the full k-points, and relaxed only where that promised a gain, the best other state lies 0.1 meV per magnetic atom lower. That is so slight that parallel spins are shown by convention. The gap depends on the order: in r²SCAN+U and on the same k-points, another state, with opposed spins and no net moment, has a gap that is 0.09 eV wider. In the rougher runs, an opposed order at +0.4 meV per magnetic atom has a gap in r²SCAN+U that is 0.22 eV wider than parallel spins'. The list leaves out further states, from +2.7 up. The atoms that count as magnetic here are half of the V.", "The electrons with a U may settle in several states, and this is the lowest that a search found in this cell. The orbitals with a U have less symmetry than the starting structure, and the atoms were free to follow. A run that starts from free atoms' orbitals, with high parallel spins, ends instead in a metal. That lies 20 meV per atom above the lowest state that a search of the orbitals finds, with both on a starting guess that a learned potential had relaxed and DFT hadn't."]}}